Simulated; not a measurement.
{"formula": "TiAl", "space_group": "P4/mmm", "property": "dilute substitutional solute", "of": {"solute": "Mo"}, "method": {"name": "r²SCAN supercell, relaxed in a fixed cell and corrected for its strain", "program": "dft", "known_error": "In pure non-magnetic metals, plain r²SCAN missed 22 measured heats of solution by 0.13 eV on average and up to 0.5, 32 changes of volume by 0.6 Å³ and up to 3.8, with transition metals' the worst, and 18 bindings with a vacancy by 0.07 eV and up to 0.2, and all three heats at saturation were 0.3 to 0.7 eV too high; no compound was checked; no magnet was checked in this functional."}, "notes": ["Those differ slightly, which adds to the error of any difference between the runs, and can by itself fail a check.", "One atom of Mo took the place of one of Ti or Al in an antiferromagnetic supercell of 48 atoms that repeats every 9.4 Å, and the atoms were relaxed in the fixed cell. Each of two unlike sites was calculated.", "No site between the atoms was calculated. Each relaxation kept its starting symmetry, so a lower form with less would have been missed. Zero-point motion and the entropy of vibrations are left out."], "caution": "Some of these results are doubtful; see the notes after them.", "structure": {"cell": {"a": 2.81, "c": 4.075}, "sites": [["Ti", "1a", 0, 0, 0], ["Al", "1d", 0.5, 0.5, 0.5]], "relaxed_in": "r²SCAN", "starting_structure": "a calculated one from the Materials Project"}, "values": {"heat_of_solution_from_its_element_eV": null, "heat_of_solution_at_saturation_eV": null, "change_of_volume_Å3_per_solute_atom": null}, "ground_state": {"method": "r²SCAN", "program": "dft", "energy_above_hull_meV_per_atom": 0, "magnetic_order": "antiferromagnetic", "kind_of_order_is_decided_in_this_method": false}, "notes_on_the_results": {"notes": ["With the Mo on Al, a check fails. It changes the moments of atoms over 5.7 Å away by up to 0.5 μB, so the supercell has left the crystal's magnetic state. So the numbers below are only as calculated, and none counts as a value.", "Its heat of solution on Ti is −0.08 eV, counted from bcc Mo (space group Im-3m), so dissolving it gives off heat. That is for the growth of the host that favours the solute most, with a chemical potential, counted from the element at 0 K, of −0.37 eV for Ti, in equilibrium with solid Ti₂Al₃ (structure by analogy). It would be 0.07 eV on Al, in the growth that favours each. So those differences aren't site preferences. In a growth in which the host is poorest in Ti, the Mo prefers the site of Ti to that of Al by 0.38 eV. In a growth in which the host is poorest in Al, the Mo prefers the site of Al to that of Ti by 0.07 eV. At saturation the heat on Ti is 0.28 eV, with chemical potentials, counted from the elements at 0 K, of −0.36 eV for Mo and −0.37 eV for Ti, in equilibrium with solid TiAl₂ from the Materials Project and solid Ti₃MoAl₂ from our own calculations. That heat depends on how stable solid Ti₃MoAl₂ really is, for which only a predicted structure was used. The higher that is, the less dissolves.", "Relaxing moves the nearest atoms: 4 Ti by 0.04 Å inwards on average; 8 Al by 0.01 Å inwards on average. By the cell's stress and the host's bulk modulus, each atom of Mo would shrink the crystal by 3.1 Å³, or 19% of a mean atom's volume. The Mo has a moment of 0.25 μB. A real solute's may fluctuate or be screened, which this calculation can't show, and its size and heat depend on it. The cell has a net moment of 0.32 μB, along the solute's.", "The remaining notes are on the crystal's structure and ground state.", "The magnetic order is undecided, since the lowest states are too close to rank with confidence. Only some starts reach its moments, and DFT often gives such a metal moments that the real one lacks, so this one's may not be real."]}, "run_times": {"this_property": ["Choice of a supercell: 3 s on 16 vCPUs (AMD EPYC).", "r²SCAN single point, 8 runs (spin-polarised): from 29 s (4 atoms, 2,520 k-points) to 5.4 min (48 atoms, 210 k-points) on 16 vCPUs (AMD EPYC), summing to 17 min.", "r²SCAN relaxation in a fixed cell, 4 runs (48 atoms, 3×3×3 k-mesh, spin-polarised): from 56 s to 1.8 min (both of those: 4 steps) on 16 vCPUs (AMD EPYC), summing to 5.5 min.", "r²SCAN relaxation in a fixed cell, with its SCF unconverged (48 atoms, 3×3×3 k-mesh, spin-polarised): 9.5 min on 16 vCPUs (AMD EPYC).", "r²SCAN relaxation in a fixed cell (48 atoms, 3×3×3 k-mesh, spin-polarised, 4 steps): 22 min on 32 vCPUs (AMD EPYC).", "r²SCAN single point (48 atoms, 210 k-points, spin-polarised): 2.4 h on 16 vCPUs (AMD EPYC).", "Together these used 59 vCPU-hours.", "Its runs, timed or not, include those on the perfect crystal, but not any shared ones behind its elements' energies and its competing phases."]}}